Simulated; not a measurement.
{"formula": "Cs9InO4", "space_group": "I4/mcm", "property": "magnetic ground state among collinear orders", "method": {"name": "r²SCAN+rVV10", "program": "dft", "known_error": "On metals with no moment on V to Ni or in an f shell in our tests, it told rightly whether a magnet has a net moment or is an antiferromagnet in 4 of 7, gave moments to 7 of 18 that have no magnetic order, and made weak magnets' moments several times too large. Its competing phases and elements may have used any of our builds. Put on one zero, their energies agreed within 0.13 meV per atom in nine of ten, but about one magnetic run in fifty ended in another state."}, "notes": ["The moments are spins alone, and a site's is that within a sphere whose radius is about 0.4 of its atom's shortest bond.", "A label such as Cs4 counts that element's sites, in the structure's order."], "caution": "Some of these results are doubtful; see the notes after them.", "structure": {"cell": {"a": 15.634, "c": 12.83}, "sites": [["Cs", "4c", 0, 0, 0], ["Cs", "8h", 0.0798, 0.5798, 0], ["Cs", "8h", 0.3331, 0.8331, 0], ["Cs", "16j", 0.2738, 0, 0.25], ["In", "4b", 0, 0.5, 0.25], ["O", "16l", 0.0751, 0.5751, 0.3476]], "relaxed_in": "r²SCAN+rVV10", "starting_structure": "a calculated one from the Open Quantum Materials Database"}, "values": {"magnetic_order": "antiferromagnetic", "kind_of_order_is_decided_in_this_method": true, "net_moment_μB_per_formula_unit": 0.0, "site_moments_μB": {"Cs4": [0.01, -0.01]}, "list_of_orders": [{"order": "the ground state's order (spins opposed in all of the Cs4–Cs4 pairs at 5.00 Å)", "energy_meV_per_magnetic_atom": -30}, {"order": "parallel spins", "energy_meV_per_magnetic_atom": 0}]}, "ground_state": {"method": "r²SCAN+rVV10", "program": "dft", "energy_above_hull_meV_per_atom": 0}, "notes_on_the_results": {"notes": ["By their coarse meshes of k-points, the list's energies can be several meV off.", "Spins are opposed in all of the Cs4–Cs4 pairs at 5.00 Å and in all at 6.05 Å. Each spin is spread over several atoms or lies between them. The spin density's absolute value adds up to 1.83 μB per formula unit, and the moments within atomic spheres, without their signs, to 0.03. The state that counts as parallel spins has a net moment of 0.92 μB per formula unit, though part of that state's own spin density is opposed, so that its absolute value adds up to 1.31. DFT often gives a metal weak moments that the real one lacks, so this one's may not be real.", "This is the lowest state found from ten collinear starts. The list's distances and energies, per magnetic atom, are from rougher runs with fewer k-points, on the structure relaxed from parallel spins. With the two compared states relaxed and with the full k-points, this state lies 32 meV per magnetic atom below parallel spins. Most of the moment lies outside the spheres of the atoms that count as magnetic, so these energies aren't couplings between those atoms' spins. The list leaves out the starts that lost their opposed spins, or that were compared only on other k-points. The atoms that count as magnetic here are 4/9 of the Cs.", "The ground state's bands, in r²SCAN+rVV10, touch or overlap only slightly, and that functional can close a real gap."]}}